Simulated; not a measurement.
{"fragment": "AlF2I", "formula": "AlF2I", "face": "Al₃Ta(110)", "about": "Part of a network of reactions for the thermal atomic layer deposition of Al3Ta on itself. The slab was cut from the crystal at rev-vdW-DF2's lattice (a = 3.846, c = 8.550 Å), and is 8.1 Å thick, with its lowest 57% of atoms held and Al outermost. In rev-vdW-DF2 it had the lowest surface energy of 23 endings of 9 low-index faces that aren't polar, each in its smallest cell, at chemical potentials midway between those of the film's equilibria with its two neighbouring solids. In rev-vdW-DF2's tests of this slab with Cl, CO and an adatom, a finer k-mesh than the energies' moved an energy of adsorption by up to 0.01 eV (0.7%), a wider cell (where the site was the same) by 0.01 eV (0.6%), and more held layers by 0.04 eV (2.3%), where the percentages are of those energies' mean size.", "method": "Plane-wave PAW DFT. rev-vdW-DF2 made the structures and vibrations, from starts that learned potentials proposed, and r²SCAN+rVV10, optB88-vdW and RPBE are single points on those structures. optB88-vdW is close kin to rev-vdW-DF2, so their agreement shows little, and RPBE has no dispersion, so it binds large fragments too weakly. A star marks what is adsorbed. Each fragment is alone in its cell on a clean face, where a film that grows is crowded and rough. Energies are electronic, with no zero-point energy unless they say so. The slab is Al66Ta18, with its lowest 48 atoms held, in a cell of 1.40 nm² by 25 Å, with a dipole correction. Its k-mesh is 2×2 shifted for structures and 3×3 for energies, which are extrapolated from a Gaussian smearing of 0.2 eV. Each energy had a search for lower electronic states. rev-vdW-DF2's also tested for a magnet, and the other methods have spin only where it found one. Free molecules and solids were relaxed in rev-vdW-DF2 too, in cells and meshes of their own, and each method has one cutoff for them and the slab. Atoms count as bonded within 1.22 times the sum of their covalent radii plus 0.1 Å, and hollows of different stacking aren't told apart. Wavenumbers are with the slab held still, so by the reduced mass the stretch of a bond to one of its atoms is too low, by up to about half where that atom is much the lighter.", "search": "The learned potential PET-MAD relaxed 112 starts, which were made by docking it at random sites. It then tried 64 changes to the lowest. Another learned potential relaxed 144 more starts. DFT relaxed 5 of the proposed structures.", "known_errors": ["Against 9 binding energies of H, O and small molecules on Ru, Rh and Ir, derived from measurements, the mean absolute error was 0.33 eV (29% of the mean size) in rev-vdW-DF2, 0.49 (43%) in r²SCAN+rVV10, 0.33 (29%) in optB88-vdW and 0.29 (25%) in RPBE. In rev-vdW-DF2, all of them were too strong. RPBE's error is mostly that of NH₃ and two alkanes, which it binds too weakly or not at all. In rev-vdW-DF2, 7 differences between them of over 0.2 eV (0.61 on average) were 25% off, and 100% had the right sign. So rev-vdW-DF2 missed our pass mark (0.2 eV and 25%, with differences under 50% off and 85% right in sign). Trends between faces are barely tested. No measured case had a halogen, a precursor or a large ligand, or was on Mo or a compound.", "In all 26 whole reactions that were checked against tabulated enthalpies (of metal halides, carbonyls and RuO₄), all four methods put the way from the gaseous precursor to the film too far uphill, by a mean 1.6 to 1.9 eV a molecule (47% to 57% of the mean size). Their spread doesn't show this error, and how it's shared among the steps is unknown.", "A random 75 early fragments were searched again, about three times as hard and from another seed. In rev-vdW-DF2 that found a state over 0.1 eV lower (3% of a mean formation energy) in 6 of them, by at most 0.8 eV. The larger ones among them had had about 50 to 65 starts on PET-MAD, where later ones have 112."], "first_starts_that_became_something_else_on_PET-MAD": {"AlF2* + I*": 16}, "adsorption_energy_eV": {"reaction": "AlF2I(g) → AlF2I*", "rev-vdW-DF2": -2.52, "r²SCAN+rVV10": -2.78, "optB88-vdW": -2.54, "RPBE": -1.75, "range": "1.03 eV, 43% of their mean size (0.26 eV without RPBE)", "signs": "agree"}, "formation_energy_eV": {"reaction": "Al(solid) + 2 HF(g) + HI(g) → AlF2I* + 1.5 H2(g)", "rev-vdW-DF2": -5.9, "r²SCAN+rVV10": -6.25, "optB88-vdW": -6.22, "RPBE": -4.99, "range": "1.26 eV, 22% of their mean size (0.35 eV without RPBE)", "signs": "agree"}, "desorption": {"about": "Whole, by detailed balance with an ideal gas, assuming that every collision sticks with no barrier, on 15 sites a nm². It may react sooner. The adsorbate's atoms vibrate harmonically on a rigid slab, with imaginary modes and those under 50 cm⁻¹ raised to that, which understates the entropy of what is loosely bound.", "°C": [200, 300, 400], "rev-vdW-DF2_zero_point_change_on_adsorbing_eV": 0.01, "free_energy_of_adsorption_at_10_Pa_eV": {"rev-vdW-DF2": [-1.15, -0.88, -0.6], "r²SCAN+rVV10": [-1.41, -1.13, -0.86], "optB88-vdW": [-1.17, -0.89, -0.62], "RPBE": [-0.38, -0.11, 0.16]}, "log10_rate_constant_per_s": {"rev-vdW-DF2": [-8.5, -4.0, -0.8], "r²SCAN+rVV10": [-11.3, -6.3, -2.8], "optB88-vdW": [-8.6, -4.1, -0.9], "RPBE": [-0.3, 2.8, 4.9], "range": [11.0, 9.1, 7.7], "range_without_RPBE": [2.8, 2.3, 2.0]}}, "in_rev-vdW-DF2": {"bonded": "Al to 4 Al and 1 Ta; F to 1 Al (×2)", "bonds_to_the_slab_Å": {"Al1–Ta(s)": [2.71], "Al1–Al(s)": [2.81, 2.81, 3.06, 3.06], "F2–Al(s)": [1.93], "F3–Al(s)": [1.93]}, "own_bonds_Å": {"Al1–F2": 1.83, "Al1–F3": 1.83, "Al1–I4": 2.55}, "bader_charge_e": -0.95, "bader_charges_e": {"Al1": 1.69, "F2": -0.96, "F3": -0.96, "I4": -0.71}, "work_function_eV": {"clean": 4.01, "with_it": 4.46}, "d_band_centre_of_the_bonded_atoms_when_clean_eV": 0.47, "largest_move_of_a_slab_atom_Å": 0.12, "wavenumbers_cm-1": "17 34 75 120 160 197 205 274 302 367 479 504", "poses_and_their_eV_above_it_on_the_structures_mesh": [["Al to 4 Al and 1 Ta; F to 1 Al (×2)", 0.0], ["Al to 4 Al and 1 Ta; F to 1 Al (×2)", 0.02]], "structure_Å": "Al1 0.00 0.00 1.45; F2 1.07 -1.42 1.89; F3 1.07 1.42 1.89; I4 -1.87 -0.01 3.19; Ta(s) -0.21 0.00 -1.26; Al(s) -1.60 2.13 -0.05; Al(s) 1.21 -2.15 0.11; Al(s) 1.22 2.15 0.11; Al(s) -1.60 -2.13 -0.05"}, "run_times": ["a search for a fragment's poses with the learned potential PET-MAD (88 atoms): 455 s on 16 vCPUs (AMD EPYC).", "relaxations with a learned potential, and not DFT (88 atoms): 19 s on one shared H100.", "rev-vdW-DF2 relaxation of a slab, 6 runs (84 to 88 atoms): 35 to 224 s each on 16 vCPUs (AMD EPYC, Intel Xeon).", "rev-vdW-DF2 single point on a slab, with a search for lower electronic states, 3 runs (84 to 88 atoms): 18 to 240 s each on 16 vCPUs (AMD EPYC).", "r²SCAN+rVV10 single point on a slab, with a search for lower electronic states, 2 runs (84 to 88 atoms): 126 to 191 s each on 16 vCPUs (AMD EPYC).", "optB88-vdW single point on a slab, with a search for lower electronic states, 2 runs (84 to 88 atoms): 29 to 48 s each on 16 vCPUs (AMD EPYC).", "RPBE single point on a slab, with a search for lower electronic states, 2 runs (84 to 88 atoms): 28 to 35 s each on 16 vCPUs (AMD EPYC).", "rev-vdW-DF2 force constants of an adsorbate by finite differences in the DFT code (88 atoms): 272 s on 16 vCPUs (AMD EPYC)."]}